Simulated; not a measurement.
{"formula": "Ti5Zn4Ga", "space_group": "P4/mmm", "property": "magnetic moments under pressure", "method": {"name": "r²SCAN, from cells of slightly less and more volume with the shape and atoms relaxed, at 0 K", "program": "dft", "known_error": "In our tests of r²SCAN on three strongly magnetic metals, the net moment's fall with pressure was within 12% of the measured one in two of them, but three times too small in YFe₂, and in 29 crystals whose d ln m/d ln V was 1 or more, another meta-GGA found no magnetic order in half, and typically differed by a factor of two in the rest."}, "notes": ["The remaining notes are on the crystal's structure and ground state.", "r²SCAN can give a metal moments that are too large, or that the real one lacks, and can choose the wrong order."], "caution": "The crystal's structure or ground state is in some doubt; see the notes after the results.", "values": {"log_moment_slope_with_log_volume": 0.74, "hydrostatic_bulk_modulus_GPa": 117}, "structure": {"cell": {"a": 2.807, "c": 19.54}, "sites": [["Ti", "1a", 0, 0, 0], ["Ti", "2g", 0, 0, 0.1992], ["Ti", "2g", 0, 0, 0.398], ["Zn", "2h", 0.5, 0.5, 0.0995], ["Zn", "2h", 0.5, 0.5, 0.2986], ["Ga", "1d", 0.5, 0.5, 0.5]], "relaxed_in": "r²SCAN", "starting_structure": "a calculated one from the Alexandria database"}, "ground_state": {"method": "r²SCAN", "program": "dft", "energy_above_hull_meV_per_atom": 20, "magnetic_order": "ferrimagnetic", "kind_of_order_is_decided_in_this_method": false}, "notes_on_the_results": {"notes": ["With 2% less and more volume (steps of 0.02 in ln V), and the shape and atoms relaxed, in the same magnetic order, the pressure changes by +2.45 and −2.24 GPa, which is a bulk modulus of 117 GPa. Each 1% of volume changes a by 0.34% and c by 0.32%.", "The integral of the spin density's size, which is 0.49 μB per atom, changes by −1.43% when squeezed and by +1.53% when stretched, so d ln m/d ln V is 0.74. The net moment changes by −0.030 and +0.033 μB per formula unit.", "The remaining notes are on the crystal's structure and ground state.", "The magnetic order is undecided, since the lowest states are too close to rank with confidence."]}, "run_times": {"this_property": ["r²SCAN relaxation in a fixed cell, 7 runs (10 atoms, 676 k-points, spin-polarised): from 16 s (1 step) to 25 s (3 steps) on 16 vCPUs (AMD EPYC), summing to 2.4 min."]}}